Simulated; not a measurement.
{"formula": "Sr2BiIn3O8", "space_group": "R3m", "property": "refractive index and optical absorption", "method": {"name": "r²SCAN by independent particles, moved to HSE06's gap, without excitons, local fields, phonons or spin–orbit coupling", "program": "dft", "known_error": "In our tests on 54 crystals with direct gaps over 1.2 eV, it missed the refractive index measured below the gap by 3% on average, while Abbe numbers were about a quarter too high, and absorption near the edge was often only half the measured."}, "notes": ["If p, d or f levels of Bi form a band edge, spin–orbit coupling mixes them, which can shrink the spread between polarisations.", "The onsets share the error of HSE06's gap. In our tests on 56 compounds of Tl, Pb or Bi, HSE06 without spin–orbit coupling missed the measured gap by 0.5 eV on average, and was usually too wide.", "Coordinates of k are in the reciprocal axes of the conventional cell.", "The remaining notes are on the crystal's structure and ground state.", "With spin–orbit coupling a gap in r²SCAN is usually too narrow, so it needn't be nearer the real one than the gap without."], "caution": "Some of these results are doubtful; see the notes after them.", "values": {"refractive_index_at_long_wavelengths": 2.01, "electronic_permittivity": 4.04, "refractive_index_at_589_nm": 2.08, "refractive_index_at_589_nm_by_polarisation": {"across c": 2.09, "along c": 2.06}, "birefringence_at_long_wavelengths": 0.039, "birefringence_at_589_nm": 0.032, "abbe_number": 18, "onset_of_direct_absorption_at_1_per_μm_eV": 3.55, "onset_above_band_gap_eV": 0.03, "onset_of_direct_absorption_at_10_per_μm_eV": 4.09, "direct_absorption_at_589_nm_per_μm": 0, "efficiency_of_an_ideal_solar_cell_0.5_μm_thick_by_direct_absorption_percent": 1.0}, "structure": {"cell": {"a": 6.616, "c": 17.718}, "sites": [["Sr", "3a", 0, 0, 0], ["Sr", "3a", 0, 0, 0.3737], ["Bi", "3a", 0, 0, 0.6177], ["In", "9b", 0.1705, 0.8295, 0.8306], ["O", "3a", 0, 0, 0.232], ["O", "3a", 0, 0, 0.7783], ["O", "9b", 0.1505, 0.8495, 0.0975], ["O", "9b", 0.1705, 0.8295, 0.569]], "relaxed_in": "r²SCAN", "starting_structure": "a calculated one from the Alexandria database"}, "ground_state": {"method": "r²SCAN", "program": "dft", "energy_above_hull_meV_per_atom": 97, "magnetic_order": "none"}, "notes_on_the_results": {"notes": ["Every transition is moved up by 0.69 eV, which makes the least direct gap 3.53 eV, as in HSE06. That is also its band gap, to within 0.02 eV.", "The transition across r²SCAN's least direct gap, at the zone-boundary point k = (0, 0, 1.5), is allowed: its Kane energy 2|p|²/m is 1.91 eV, as a mean over polarisations (0.00 across c and 5.7 along c).", "Some polarisation reaches 1 per μm at 3.53 eV, and at 3.84 eV all of them do, a spread of 0.31 eV. By axis, it is first reached at 3.84 eV across c and 3.53 eV along c.", "Up to 11 eV, the mean ε₂, smoothed by 0.1 eV, has 7 peaks, of which the lowest in energy and the most prominent are 3.4 at 4.5 eV, 3.4 at 5.1 eV, 3.6 at 5.7 eV and 4.6 at 7.9 eV.", "Spin–orbit coupling, which is left out, narrows the least direct gap by 0.28 eV, and may move the onsets by as much.", "The remaining notes are on the crystal's structure and ground state.", "Without spin–orbit coupling, a wide gap in r²SCAN of an oxide of Bi is typically within about 10% of the measured edge of absorption."]}, "run_times": {"this_property": ["HSE06 single point with band energies (14 atoms, 50 k-points, bands at 3 k-points): 35 s on 16 vCPUs (AMD EPYC).", "r²SCAN single point with independent-particle optics, 2 runs (14 atoms, 108 k-points): 21 s (1 k-point for the optics, 34 empty bands) and 4.1 min (57 empty bands, k·p interpolation between the k-points) on 4 vCPUs (AMD EPYC).", "Together these used 27 vCPU-minutes."]}}